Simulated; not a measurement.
{"formula": "Ni9Ga2Sb", "space_group": "P4/mmm", "property": "magnetocrystalline anisotropy and orbital moments", "method": {"name": "r²SCAN with spin–orbit coupling, in the projected form, by second variation, summed by tetrahedra, without the spins' canting", "program": "dft", "known_error": "On 20 ferromagnetic metals in our tests, given their measured structures and orders, it had the measured easy direction for 16 and the anisotropy constant within a factor of two for 10, but another order can reverse its sign. r²SCAN has no unique form for spins that can tilt. On 60 random magnets with small cells, in the DFT code but with smearing, older PAW data and coarser k-meshes, the spin–orbit part in its multicollinear form, which we trust less, differed from the projected form's by a median of 21%, and had the other sign for 6."}, "notes": ["These values belong to the calculated collinear order, which may well not be the real one, and another order would have others.", "The anisotropy is for 0 K, and includes the dipolar energy. We haven't tested the orbital moments against measurements."], "caution": "The crystal's structure or ground state is in some doubt; see the notes after the results.", "structure": {"cell": {"a": 3.599, "c": 10.712}, "sites": [["Ni", "1a", 0, 0, 0], ["Ni", "2e", 0, 0.5, 0.5], ["Ni", "2g", 0, 0, 0.3375], ["Ni", "4i", 0, 0.5, 0.1764], ["Ga", "2h", 0.5, 0.5, 0.3395], ["Sb", "1c", 0.5, 0.5, 0]], "relaxed_in": "r²SCAN", "starting_structure": "a calculated one from the Alexandria database"}, "values": {"anisotropy_constant_MJ_per_m3": -0.086, "anisotropy_energy_meV_per_magnetic_atom": -0.0093, "easy_plane_at_right_angles_to": "c", "direction_is_clear_of_the_k_point_error": true, "orbital_moments_μB": {"spins along c": {"Ni2": 0.023, "Ni3": 0.017, "Ni4": 0.019}, "spins along a": {"Ni2": 0.021, "Ni3": 0.029, "Ni4": 0.012}}}, "ground_state": {"method": "r²SCAN", "program": "dft", "energy_above_hull_meV_per_atom": 4, "magnetic_order": "antiferromagnetic", "kind_of_order_is_decided_in_this_method": false}, "notes_on_the_results": {"notes": ["In the calculated order, spins are parallel out to 3.60 Å, and opposed in all of the Ni4–Ni4 pairs at 3.78 Å and in none of the Ni2–Ni4 pairs at 4.30 Å. An element's sites are numbered as they come in the structure. The real crystal's pattern can be another.", "Spin–orbit coupling is added to the collinear state by second variation. In r²SCAN the spin moments within atomic spheres are Ni2 ±0.37, Ni3 ±0.37, Ni4 ±0.24 μB.", "The spins lie in the plane at right angles to c. Along c they cost 0.0093 meV per magnetic atom more, so K = −0.086 MJ/m³, to within about 0.015 from the k-points and how they are summed.", "In meV per magnetic atom, the energy along a less that along c is made of −0.0047 from spin–orbit coupling in second variation with smearing, −0.0032 from removing the smearing and −0.0014 from the dipolar fields between the atoms (without a sample's shape). Half the change in each element's spin–orbit energy is Ni −0.0049, Ga +0.0003, Sb −0.0006. That splits what two elements cause together equally between them, and would add up to the first part if second order were exact. The shares leave out what removing the smearing adds, so they are at best a rough guide to which element causes the anisotropy.", "Orbital moments are means over a site's atoms, projected on orthogonalised (Löwdin) atomic orbitals, in second variation, and positive where parallel to the atom's spin.", "The dipolar part is summed over the spin density of the run without spin–orbit coupling. It leaves out each atom's field on itself, taking an atom to be all the points that lie nearest to it.", "In its projected form, r²SCAN sees the spin density only along the direction that is being tested, so a tilt of the spins away from that direction has no exchange field. Symmetry lets the spins cant when they lie along some of these directions. The projected form leaves out the energy of that canting, which can exceed the whole anisotropy, and reverse its sign.", "The finest k-mesh has 1,296 points. The directions' energies are summed on it by tetrahedra, which have no smearing but converge more slowly with the k-mesh. The density, the spin and orbital moments and the elements' shares have a Gaussian smearing of 0.1 eV. The PAW data and the cutoff, of 528 eV, are the defaults of the DFT code.", "The remaining notes are on the crystal's structure and ground state.", "The magnetic order is undecided, since the lowest states are too close to rank with confidence. DFT often gives a metal weak moments that the real one lacks, so this one's may not be real."]}, "run_times": {"this_property": ["r²SCAN single point (24 atoms, 162 k-points, spin-polarised): 70 s on 8 vCPUs (Intel Xeon).", "NumPy and SciPy, dipolar sum over the spin density: 19 s on 8 vCPUs (Intel Xeon).", "r²SCAN single point with force-theorem magnetic anisotropy, continued from the converged state, 2 runs (24 atoms, 162 k-points, spin-polarised): 5.4 min and 16 min (1,296-point k-mesh for the non-self-consistent bands) on 8 vCPUs (Intel Xeon).", "Together these used 3.0 vCPU-hours."]}}